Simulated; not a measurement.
{"formula": "AgCuGeSe3", "space_group": "Cc", "property": "phonon spectrum", "method": {"name": "harmonic phonons by finite displacements in r²SCAN", "program": "The DFT code for the forces and phonopy 4.13 for the interpolation, with our own scripts for the force constants and sums", "known_error": "In our tests on crystals that r²SCAN makes metals without moments, the entropy at 298 K was typically 2% from the measured one and at worst 13% too low (13 crystals), the highest optical frequency at Γ, without any longitudinal shift, typically 4% and at worst 14% (14), and the zone's boundary wasn't tested."}, "notes": ["The force constants are from frozen waves at 6 distinct wavevectors, on a superlattice that is at least 14 Å across. The softest waves were calculated again with more k-points.", "The sums over the modes are given whether or not the crystal survives to each temperature, and leave out anharmonicity and thermal expansion.", "The k-points can move a metal's low modes far: in our tests a denser mesh raised one by half in one metal, and made a large imaginary one real in another.", "An instability that the Fermi surface causes between the calculated wavevectors could be missed, as could a weak one to a uniform strain.", "The Debye temperature is that of a Debye spectrum with the same mean frequency, and can lie far from the usual one, which rests on the sound waves.", "The dispersion's lines are in the reciprocal axes of the conventional cell, and run from Γ up to the wave that doubles the primitive cell. A point with * is interpolated, which is least sure for the lowest branches, and can make a real mode imaginary. Without the LO–TO splitting, its longitudinal modes may be too low at ζ = 0, and any interpolated point is less sure.", "Wavevectors q are in the reciprocal axes of the conventional cell. After ≡ comes the shortest equivalent one.", "The remaining notes are on the crystal's structure and ground state.", "r²SCAN puts Cu's and Ag's filled d levels too high, so such a compound's gap is typically 0.6 to 1.1 eV too narrow, and can close."], "caution": "Some of these results are doubtful; see the notes after them.", "structure": {"cell": {"a": 7.029, "b": 12.172, "c": 7.079, "beta": 111.36}, "sites": [["Ag", "4a", 0, 0.2505, 0], ["Cu", "4a", -0.0023, 0.0849, 0.4864], ["Ge", "4a", 0.0222, 0.417, 0.5151], ["Se", "4a", 0.3703, 0.0724, 0.6349], ["Se", "4a", 0.3823, 0.4305, 0.6252], ["Se", "4a", 0.4028, 0.2474, 0.103]], "relaxed_in": "r²SCAN", "starting_structure": "a calculated one from the Materials Project"}, "values": {"has_imaginary_modes": false, "highest_frequency_cm-1": 289, "optical_frequencies_at_gamma_cm-1": [32, 35, 38, 43, 60, 65, 68, 74, 76, 82, 116, 120, 131, 133, 136, 138, 147, 157, 161, 165, 175, 179, 183, 186, 190, 197, 204, 205, 218, 241, 253, 279, 280], "frequencies_at_zone_boundary_cm-1": {"q = (1, 0, 0) ≡ (0, 1, 0)": [25, 32, 34, 35, 41, 46, 50, 58, 61, 74, 76, 78, 97, 100, 114, 125, 133, 139, 140, 150, 158, 159, 168, 172, 178, 184, 185, 189, 198, 204, 205, 215, 250, 258, 284, 284], "q = (0, 0, 1/2)": [28, 28, 33, 33, 40, 40, 60, 60, 70, 70, 83, 83, 100, 100, 123, 123, 128, 128, 146, 146, 155, 155, 171, 171, 178, 178, 191, 191, 204, 204, 214, 214, 252, 252, 279, 279], "q = (1/2, 1/2, 1/2)": [29, 34, 35, 38, 46, 51, 53, 55, 60, 66, 78, 79, 103, 111, 115, 120, 129, 132, 135, 154, 157, 164, 169, 170, 175, 178, 190, 192, 201, 203, 209, 211, 254, 254, 282, 289], "q = (1/2, 1/2, 0)": [32, 33, 39, 41, 44, 48, 55, 62, 65, 74, 81, 87, 98, 98, 124, 125, 131, 132, 147, 149, 155, 156, 161, 171, 175, 181, 184, 191, 200, 205, 205, 216, 246, 261, 282, 284], "q = (1, 0, 1/2) ≡ (0, 1, 1/2)": [35, 35, 39, 39, 45, 45, 63, 63, 70, 70, 81, 81, 112, 112, 114, 114, 124, 124, 150, 150, 155, 155, 169, 169, 177, 177, 190, 190, 204, 204, 212, 212, 254, 254, 282, 282]}, "dispersion_cm-1": {"(ζ, 0, 0)": {"ζ = 0": [0, 0, 0, 32, 35, 38, 43, 60, 65, 68, 74, 76, 82, 116, 120, 131, 133, 136, 138, 147, 157, 161, 165, 175, 179, 183, 186, 190, 197, 204, 205, 218, 241, 253, 279, 280], "ζ = 1/2*": [29, 34, 37, 38, 45, 47, 55, 59, 67, 77, 79, 88, 94, 113, 113, 129, 130, 133, 147, 149, 154, 157, 162, 171, 175, 180, 185, 190, 200, 205, 206, 215, 246, 261, 282, 284], "ζ = 1": [25, 32, 34, 35, 41, 46, 50, 58, 61, 74, 76, 78, 97, 100, 114, 125, 133, 139, 140, 150, 158, 159, 168, 172, 178, 184, 185, 189, 198, 204, 205, 215, 250, 258, 284, 284]}, "(0, ζ, 0)": {"ζ = 0": [0, 0, 0, 32, 35, 38, 43, 60, 65, 68, 74, 76, 82, 116, 120, 131, 133, 136, 138, 147, 157, 161, 165, 175, 179, 183, 186, 190, 197, 204, 205, 218, 241, 253, 279, 280], "ζ = 1/2*": [18, 27, 32, 38, 41, 46, 51, 57, 63, 66, 72, 74, 80, 112, 124, 125, 133, 137, 139, 148, 157, 160, 166, 175, 176, 184, 186, 191, 198, 204, 205, 217, 245, 256, 281, 282], "ζ = 1": [25, 32, 34, 35, 41, 46, 50, 58, 61, 74, 76, 78, 97, 100, 114, 125, 133, 139, 140, 150, 158, 159, 168, 172, 178, 184, 185, 189, 198, 204, 205, 215, 250, 258, 284, 284]}, "(0, 0, ζ)": {"ζ = 0": [0, 0, 0, 32, 35, 38, 43, 60, 65, 68, 74, 76, 82, 116, 120, 131, 133, 136, 138, 147, 157, 161, 165, 175, 179, 183, 186, 190, 197, 204, 205, 218, 241, 253, 279, 280], "ζ = 1/4*": [19, 19, 33, 34, 37, 41, 52, 61, 62, 71, 73, 79, 84, 117, 121, 128, 131, 131, 141, 148, 153, 159, 168, 173, 178, 179, 190, 192, 202, 205, 205, 218, 245, 253, 278, 279], "ζ = 1/2": [28, 28, 33, 33, 40, 40, 60, 60, 70, 70, 83, 83, 100, 100, 123, 123, 128, 128, 146, 146, 155, 155, 171, 171, 178, 178, 191, 191, 204, 204, 214, 214, 252, 252, 279, 279]}}, "density_of_states": {"bin_width_cm-1": 20, "percent_of_modes": [0, 10, 10, 10, 4, 5, 11, 9, 11, 7, 10, 0, 5, 1, 5]}, "mean_frequency_cm-1": 137, "mean_frequency_by_element_cm-1": {"Ag": 74, "Cu": 118, "Ge": 181, "Se": 148}, "debye_temperature_of_the_mean_frequency_K": 262, "widest_gap_cm-1": 22, "branch_groups": [{"branches": 32, "range_cm-1": [0, 219], "kinetic_energy_percent": {"Se": 51, "Ag": 19, "Cu": 19, "Ge": 11}}, {"branches": 2, "range_cm-1": [241, 261], "kinetic_energy_percent": {"Ge": 56, "Se": 43}}, {"branches": 2, "range_cm-1": [278, 289], "kinetic_energy_percent": {"Ge": 61, "Se": 39}}], "zero_point_energy_meV_per_atom": 25.4, "vibrational_free_energy_meV_per_atom": {"50 K": 24, "100 K": 18, "200 K": -8, "298 K": -45, "600 K": -201, "1000 K": -469}, "vibrational_entropy_J_per_K_mol_atoms": {"50 K": 7.3, "100 K": 17.1, "200 K": 31.3, "298 K": 40.6, "600 K": 57.6, "1000 K": 70.3}, "isochoric_heat_capacity_J_per_K_mol_atoms": {"50 K": 10.2, "100 K": 17.8, "200 K": 22.6, "298 K": 23.8, "600 K": 24.7, "1000 K": 24.8}, "isochoric_specific_heat_at_298_K_J_per_g_K": 0.297, "mean_on_site_force_constant_N_per_m": {"Ag": 49, "Cu": 65, "Ge": 172, "Se": 123}, "rms_displacement_along_one_axis_at_298_K_Å": {"Ag": 0.181, "Cu": 0.147, "Ge": 0.108, "Se": 0.122}, "rms_displacement_along_one_axis_at_0_K_Å": {"Ag": 0.055, "Cu": 0.055, "Ge": 0.043, "Se": 0.045}, "rms_displacement_by_axis_at_298_K_Å": {"Ag": {"a": 0.177, "b": 0.167, "c": 0.18}, "Cu": {"a": 0.153, "b": 0.146, "c": 0.144}, "Ge": {"a": 0.108, "b": 0.107, "c": 0.109}, "Se": {"a": 0.122, "b": 0.117, "c": 0.126}}}, "ground_state": {"method": "r²SCAN", "program": "dft", "energy_above_hull_meV_per_atom": 20, "magnetic_order": "none"}, "notes_on_the_results": {"notes": ["With so small a gap the electrons are smeared by 0.15 eV, as a metal's are, which can put some of them across it.", "The band gap in r²SCAN is too small for Born charges, so the LO–TO splitting is left out near Γ, and the top of each band of modes may be too low. So may the highest frequency, and any gap between the bands may be too wide or not be real.", "The zone's boundary is listed only where a wave doubles the cell. The softest mode there has 69% of its kinetic energy on Ag and 30% on Se. Ag moves furthest.", "It's calculated as a metal, without LO–TO splitting, so if the real crystal has a gap, the top of each band of modes may be too low."]}, "run_times": {"this_property": ["r²SCAN single point, 182 runs: from 18 s (12 atoms, 6×6×6 k-mesh) to 3.1 min (24 atoms, 256 k-points) on 16 vCPUs (AMD EPYC), summing to 3.9 h.", "phonopy, phonon spectrum and thermal properties from given force constants (12 atoms): 1 s on 4 vCPUs (AMD EPYC).", "phonopy, phonon density of states from given force constants (12 atoms): 1 s on 4 vCPUs (AMD EPYC).", "phonopy, phonon dispersion from given force constants (12 atoms): 1 s on 4 vCPUs (AMD EPYC).", "Together these used 62 vCPU-hours."]}}